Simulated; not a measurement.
{"formula": "ScAl7N8", "space_group": "Cm", "property": "a dopant's or impurity's charge states, levels and formation energy", "of": {"defect": "Si on Sc's site"}, "series": ["Guests on Sc's site in ScAl7N8 (Cm)", "Si on Sc's site in different crystals"], "results": {"r²SCAN": {"method": {"name": "r²SCAN supercell at one k-point, searched from several starting structures in PBEsol, corrected for its size, and set against HSE06's band edges, with the energies of the states that are stable or nearly so from a larger supercell of 128 atoms", "program": "VASP 6.6.1 for the supercells and the alignment of the band edges, and our DFT code for the host's permittivities, gap in HSE06 and competing phases, with our own scripts for the search, the relaxations and the size correction", "known_error": "As it's run here, 16 levels of single donors were 0.12 eV from measured ones on average, or 39% of their mean depth. It gave no value for 4 more, which may be the harder ones. The tests of the method as it's run here weren't blind: the calculation, and our rules for which values count, were refined after results on those cases had been seen, though nothing was fitted to them. With earlier builds and no larger supercell, a blind test missed our pass mark on 20 donors, whose depths were 0.15 eV from measured ones on average (75% of the mean depth). Formation energies were checked only for 8 interstitial 3d metals in Si, and were 0.43 eV (16%) from measured ones on average, and mostly too low.", "formation_energies": "They are VASP's, all raised by 0.09 eV, which is our DFT code's difference from it on single points at a charge of +1, each with its own elements. That is because VASP's PAW files here are lighter."}, "values": {"host_band_gap_in_HSE06_eV": 5.35, "stable_charges": [1, 0], "further_charges_may_be_stable": true, "transition_levels": [{"charges": "+1/0", "rests_on": "the carrier's orbital in the distorted cell without it, which avoids self-interaction", "above_valence_band_eV": 4.97, "below_conduction_band_eV": 0.37, "kind": "electron localised at the defect"}], "formation_energy_with_fermi_level_at_valence_band_top_eV": {"+1": -4.8, "0": 0.17, "-1": 6.4}, "formation_energy_with_fermi_level_in_mid_gap_eV": -2.13, "growth_for_these_energies": {"favours_the_defect": "most", "chemical_potentials_from_elements_at_0_K_eV": {"Si": 0.0, "Sc": -2.13}, "in_equilibrium_with": ["the phases into which the crystal would decompose, in its place", "elemental Si", "solid Si₃N₄ from the Materials Project", "solid ScN from the Materials Project"]}, "unpaired_electrons": {"+1": 0, "0": 1}, "capture_of_a_carrier": {"charge_before": 0, "captures": "hole", "zero_phonon_line_eV": 4.97, "relaxation_energy_eV": 0.96, "mean_phonon_energy_meV": 79, "huang_rhys_factor": 12.2, "classical_barrier_to_nonradiative_capture_eV": 4.19, "emission_peak_if_radiative_eV": 4.01, "emission_width_at_300_K_eV": 0.68}}, "bader_charges": {"method": "Bader's partition of r²SCAN's density in our DFT code, on VASP's structures and spins, in units of e. They are usually much smaller than formal charges.", "by_the_cell's_charge": {"+1": {"guest": 3.15, "atom_that_it_replaces": 1.87, "nearest_neighbours": [{"element": "N", "count": 4, "mean_charge": -2.47, "in_the_perfect_crystal": -2.34}]}}}, "second_code": {"method": "Our DFT code repeated the stable states in r²SCAN as single points on VASP's structures and spins, with its own PAW files and its own energies of the elements. It then searched each for a lower electronic state, with the spin free and the atoms held. The structures, the band edges, any change in a larger supercell and any hydrogen-like estimate are taken from the first calculation, so those aren't checked. For a localised carrier only the closed shell at its structure was repeated, since its energy is taken from that.", "levels_above_valence_band": {"(+1/0)": {"VASP_eV": 4.97, "dft_eV": 4.99, "difference_as_percent_of_the_gap": 0.4}}, "formation_energy_from_the_elements_in_mid_gap": {"VASP_eV": -0.09, "dft_eV": 0.0}, "search_by_charge": {"+1": "It found no state more than 0.05 eV lower."}}}, "HSE06": {"method": {"name": "HSE06 supercell at one k-point, with the atoms relaxed from where r²SCAN left them after a search in PBEsol, and corrected for its size, with r²SCAN's changes of energy in a larger supercell of 128 atoms", "program": "Our DFT code, after the semilocal runs in VASP 6.6.1, with our own scripts for the search, the relaxations and the size correction", "known_error": "As it's run here, 19 levels of single donors were 0.10 eV from measured ones on average, or 32% of their mean depth. It gave no value for 1 more, which may be the harder ones. The tests of the method as it's run here weren't blind: the calculation, and our rules for which values count, were refined after results on those cases had been seen, though nothing was fitted to them. With an earlier build of VASP, no larger supercell and the atoms held, a blind test missed our pass mark on 20 donors, whose depths were 0.13 eV from measured ones on average (59% of the mean depth)."}, "values": {"host_band_gap_eV": 5.35, "stable_charges": [1, 0], "further_charges_may_be_stable": true, "transition_levels": [{"charges": "+1/0", "above_valence_band_eV": null, "below_conduction_band_eV": null}]}}, "DD-RSH-CAM": {"method": {"name": "DD-RSH-CAM supercell at one k-point, with the atoms relaxed from where r²SCAN left them after a search in PBEsol, and corrected for its size, with r²SCAN's changes of energy in a larger supercell of 128 atoms", "program": "Our DFT code, after the semilocal runs in VASP 6.6.1, with our own scripts for the search, the relaxations and the size correction", "known_error": "As it's run here, 20 levels of single donors were 0.15 eV from measured ones on average, or 50% of their mean depth, and mostly too deep. The tests of the method as it's run here weren't blind: the calculation, and our rules for which values count, were refined after results on those cases had been seen, though nothing was fitted to them. With an earlier build of VASP, no larger supercell and the atoms held, a blind test missed our pass mark on 17 donors, whose depths were 0.19 eV from measured ones on average (79% of the mean depth)."}, "values": {"host_band_gap_eV": 6.0, "stable_charges": [1, 0], "further_charges_may_be_stable": true, "transition_levels": [{"charges": "+1/0", "above_valence_band_eV": 5.85, "below_conduction_band_eV": 0.16}], "capture_of_a_carrier": {"charge_before": 0, "captures": "hole", "zero_phonon_line_eV": 5.85, "relaxation_energy_eV": 1.05, "mean_phonon_energy_meV": 74, "huang_rhys_factor": 14.1, "classical_barrier_to_nonradiative_capture_eV": 5.47, "emission_peak_if_radiative_eV": 4.79, "emission_width_at_300_K_eV": 0.7}}}}, "agreement": "The functionals r²SCAN, HSE06 and DD-RSH-CAM agree that this defect can turn positive (a donor level), and that it is stable at a charge of +1 and 0. A level counts here however deep it is, and needn't dope the crystal. Further charges may be stable in each. The one level that can be compared is (+1/0): r²SCAN and DD-RSH-CAM put it 93% and 98% of the way up their gaps, and differ by 5% of the gap. Levels that aren't settled in HSE06 are left out of this comparison, and may differ more. These results aren't independent: the hybrids start from r²SCAN's structures and spins, or from each other's, and try no other charge, and r²SCAN takes HSE06's band edges.", "formation_energy_from_the_elements_in_mid_gap": {"about": "The guest comes from its element at 0 K, and any atom that it replaces returns to its own, so no compound limits their chemical potentials. The Fermi level is in the middle of HSE06's gap, and each method has its own lowest charge there. The elements have r²SCAN's structures and magnetic orders in each method, but for weak moments and moves worth under 0.05 eV, and any change that r²SCAN found in a larger supercell is added in each. Unless it's noted otherwise, the r²SCAN and rev-vdW-DF2 values are VASP's, shifted by our DFT code's difference from it on single points in r²SCAN. The HSE06 value comes from the same code and supercells as its levels, with no dispersion forces. The rev-vdW-DF2 value comes from single points in VASP on r²SCAN's structures and spins, at each charge within 0.5 eV of the lowest in r²SCAN. HSE06's and rev-vdW-DF2's formation energies haven't been checked against measurements. HSE06's value rests on elemental Sc, and a hybrid is poorly suited to a metal with partly filled d bands.", "r²SCAN": {"program": "VASP, shifted towards our DFT code", "charge": 1, "energy_eV": 0.0}, "HSE06": {"program": "our DFT code", "charge": 1, "energy_eV": 0.07, "by_charge_with_fermi_level_at_valence_band_top_eV": {"+1": -2.61}}, "rev-vdW-DF2": {"program": "VASP, shifted towards our DFT code", "charge": 1, "energy_eV": -0.01}, "agreement": {"on_the_sign": "too near zero to tell", "spread_eV": 0.08}}, "explaining_quantities": {"about": "These are for the first supercell, and the charges that came out stable, except those whose energy is only an estimate. Each functional relaxes from the last one's structure, and stops once it's predicted to gain under 8 meV more (16 in r²SCAN, after its first step), so distances may be a few hundredths of an Å off its own minimum, or still the last one's. One k-point can split bonds that should be equal, by as much as 6% for a soft centre in a narrow gap, and so a splitting of that size doesn't show a real distortion. A guest's move off its site may be false too. Orbitals are Kohn–Sham ones at the supercell's one k-point, which misses the band edges, and count from that functional's own valence-band top with no correction for the cell's charge, so they aren't transition levels. The nearest atoms needn't all be bonded.", "host_band_edges_on_r²SCAN's_structure_with_the_mean_potentials_aligned": {"r²SCAN": {"valence_band_top_eV": 0.0, "conduction_band_bottom_eV": 4.67}, "HSE06": {"valence_band_top_eV": -0.62, "conduction_band_bottom_eV": 4.72}}, "host_static_permittivity_in_r²SCAN_principal_values": [8.4, 8.5, 10.1], "r²SCAN": {"moments_and_shares": "within VASP's atomic spheres", "nearest_atoms_of_the_replaced_atom_Å": {"N": [2.03, 2.03, 2.04, 2.07]}, "by_charge": {"+1": {"nearest_atoms_Å": {"N": [1.77, 1.77, 1.77, 1.78]}, "guest_off_its_site_Å": 0.06, "largest_move_of_a_host_atom_Å": 0.29, "the_cell's_moment_μB": 0, "highest_filled_orbital": {"eV": 0.0, "percent_on_the_guest": 0}, "lowest_empty_orbital": {"eV": 5.16, "percent_on_the_guest": 1}}, "0": {"nearest_atoms_Å": {"N": [1.77, 1.77, 1.77, 1.78]}, "guest_off_its_site_Å": 0.06, "largest_move_of_a_host_atom_Å": 0.29, "percent_of_the_trapped_carrier_on_the_guest": 0}}}, "HSE06": {"moments_and_shares": "Hirshfeld's and Voronoi's, in our DFT code", "nearest_atoms_of_the_replaced_atom_Å": {"N": [2.02, 2.02, 2.03, 2.07]}, "by_charge": {"+1": {"nearest_atoms_Å": {"N": [1.77, 1.77, 1.77, 1.78]}, "guest_off_its_site_Å": 0.05, "largest_move_of_a_host_atom_Å": 0.27, "the_cell's_moment_μB": 0, "highest_filled_orbital": {"eV": -0.03, "percent_on_the_guest": 0}, "lowest_empty_orbital": {"eV": 6.06, "percent_on_the_guest": 1}}}}, "DD-RSH-CAM": {"moments_and_shares": "Hirshfeld's and Voronoi's, in our DFT code", "nearest_atoms_of_the_replaced_atom_Å": {"N": [2.02, 2.02, 2.03, 2.07]}, "by_charge": {"+1": {"nearest_atoms_Å": {"N": [1.77, 1.77, 1.77, 1.78]}, "guest_off_its_site_Å": 0.05, "largest_move_of_a_host_atom_Å": 0.28, "the_cell's_moment_μB": 0, "highest_filled_orbital": {"eV": -0.04, "percent_on_the_guest": 0}, "lowest_empty_orbital": {"eV": 6.96, "percent_on_the_guest": 1}}, "0": {"nearest_atoms_Å": {"N": [1.76, 1.77, 1.77, 1.77]}, "guest_off_its_site_Å": 0.05, "largest_move_of_a_host_atom_Å": 0.27, "the_cell's_moment_μB": 1, "moment_on_the_guest_μB": 0.0, "highest_filled_orbital": {"eV": 4.59, "percent_on_the_guest": 0}, "lowest_empty_orbital": {"eV": 6.92, "percent_on_the_guest": 1}}}}}, "structure": {"host": {"relaxed_in": "r²SCAN", "relaxed_by": "our DFT code", "cell": {"a": 10.037, "b": 6.322, "c": 7.426, "beta": 132.42}, "sites": [["Sc", "2a", 0, 0, 0], ["Al", "2a", 0.0914, 0, 0.6677], ["Al", "2a", 0.5068, 0, 0.0055], ["Al", "2a", 0.5827, 0, 0.6645], ["Al", "4b", 0.2545, 0.253, 0.5017], ["Al", "4b", 0.3413, 0.2476, 0.1728], ["N", "2a", 0.2063, 0, 1.0004], ["N", "2a", 0.2828, 0, 0.6684], ["N", "2a", 0.7005, 0, 0.0034], ["N", "2a", 0.7621, 0, 0.6476], ["N", "4b", 0.0329, 0.2643, 0.1804], ["N", "4b", 0.4455, 0.2523, 0.5034]], "starting_structure": "an ordered model of a disordered alloy, made by putting other elements into a structure from the Materials Project or the Crystallography Open Database and relaxing it with the learned potential PET-OMat"}, "defect_in_r²SCAN": {"supercell_vectors_Å": [[-5.012, 6.322, 5.48], [5.012, 6.322, -5.48], [-5.026, 6.322, -5.484]], "the_16_nearest_atoms_from_the_guest_by_charge_Å": {"+1": [["N", -0.56, 1.45, 0.84], ["N", -0.56, -1.45, 0.84], ["N", -0.59, 0.0, -1.67], ["N", 1.78, 0.0, -0.01], ["Al", 2.46, -1.57, 0.92], ["Al", 2.46, 1.57, 0.93], ["Al", -2.52, 1.55, 0.9], ["Al", -2.52, -1.55, 0.9], ["Al", 2.49, 0.0, -1.85], ["Al", -0.01, -1.57, -2.69], ["Al", -0.01, 1.56, -2.69], ["Al", -0.01, 1.55, 2.71], ["Al", -0.01, -1.55, 2.71], ["Al", -2.55, 0.0, -1.8], ["Al", 0.0, -3.13, -0.02], ["Al", 0.0, 3.13, -0.02]], "0": [["N", -0.55, -1.44, 0.86], ["N", -0.55, 1.45, 0.84], ["N", -0.59, 0.0, -1.67], ["N", 1.78, 0.01, -0.01], ["Al", 2.46, -1.56, 0.95], ["Al", 2.47, 1.58, 0.93], ["Al", -2.51, 1.55, 0.91], ["Al", 2.49, 0.0, -1.84], ["Al", -2.53, -1.56, 0.88], ["Al", 0.0, 1.57, -2.69], ["Al", -0.01, -1.56, -2.7], ["Al", -2.55, 0.0, -1.8], ["Al", -0.01, -3.12, -0.01], ["Al", -0.01, 1.56, 2.71], ["Al", -0.02, -1.54, 2.72], ["N", -3.13, 0.01, 0.0]]}}}, "notes": {"on all the methods": ["Charges from +1 to −1 were calculated, in a supercell of 64 atoms whose images lie 9.8 Å apart. There, at one mean-value k-point, away from Γ, VASP relaxed 19 defect structures with PBEsol, and then, with r²SCAN, the best at each charge that the defect held. A relaxation stops, often at its first step in the second functional, once it is predicted to gain under 4 meV more in the first or 8 meV in the second (16 after its first step), and that gain is counted. One that runs out of steps may have up to 50 meV left. The size correction (after Kumagai and Oba) uses a static permittivity of 8.4 to 10.1 by axis. Of the structures in PBEsol, 4 began from random distortions, at a charge of +1. Where PBEsol left other forms near the best there, the lowest few were relaxed in r²SCAN too. Last, two in PBEsol began from the best structure of a nearby charge. That stage found no clearly lower state that is counted.", "Only the nearest neighbours are listed, so longer bonds may be left out.", "Every value leaves out spin–orbit coupling, which in r²SCAN hardly changes the host's gap.", "The host was relaxed with its symmetry kept. On a coarser k-mesh that both codes took, VASP's gap with the supercell's PAW files differs from our DFT code's in HSE06 by −0.011 eV (−0.2%), and in DD-RSH-CAM by −0.051 eV (−0.8%). The conduction-band bottom is set by our DFT code's gap, so depths below it from VASP's cells would change by as much against VASP's own.", "DD-RSH-CAM's share of exact exchange comes from the electronic permittivity in r²SCAN, and wasn't made self-consistent. Fitted to the screening in the random-phase approximation on r²SCAN's bands, its inverse range is 1.42 Å⁻¹.", "The search can still miss a lower structure. In 91 settled defects of a random sample, twelve further random starting structures at each charge that they held lowered the least energy at some Fermi level by over 0.1 eV in 11, in r²SCAN's first supercell. The median of those falls was 0.4 eV (17% of the gap), and the largest 1.9 eV. Counting unstable charges too, 27 of 424 states fell by over 0.1 eV. This record's values include no such further random structures.", "To scale any error here, 0.1 eV is 1.9% of this crystal's gap in HSE06. The tests and other runs of ours that the methods' notes cite mostly used earlier builds of the programs."], "on r²SCAN": ["Aligned by the mean electrostatic potential, HSE06's valence-band top lies 0.62 eV below r²SCAN's, and its conduction-band bottom 0.05 eV above r²SCAN's, whose gap is 4.67 eV with the supercell's settings. Unless it is said below, a deep level stays put while those edges move, so its depth changes by that edge's shift.", "With r²SCAN, VASP also relaxed the states that are stable or nearly so in a larger supercell, of 128 atoms whose images lie 11.9 Å apart, and corrected them likewise. That changed their energies by +0.01 eV at +1, +0.15 eV at 0 with the electron trapped and +0.01 eV at 0 with the electron trapped in another way. The results include those changes, while the structures are the first cell's. Any other charge takes the change of the nearest one that was repeated without a trapped carrier. Counting from the valence-band top, the first cell alone gave (+1/0) at 4.94 eV.", "At the level (+1/0) the electron is localised on a single Sc (one with 5 N neighbours). Its energy is taken from the orbital that it fills, in the distorted cell with that orbital empty, since r²SCAN would spread it out, and moves with the conduction-band bottom from r²SCAN to HSE06. It isn't known whether the defect can turn negative, since no starting structure put a second electron into the first one's distortion.", "At a charge of +1, it has 4 N at 1.77 Å, where Sc had 4 N at 2.02 to 2.07 Å. At a charge of 0 the defect has the localised electron. 84% of its orbital is on one Sc. The Sc's 5 bonds to N, of 2.05 to 3.00 Å, change by between −0.10 and +0.16 Å.", "These energies put the crystal 84 meV per atom above its competing phases of other formulas, so it is taken as level with them, which narrows the chemical potentials' range or fixes them.", "At a charge of 0 the defect can capture a hole from the valence-band top, which frees 4.97 eV. The atoms then move, by 1.1 amu^½ Å in mass-weighted distance, and give 0.96 eV to phonons, so the emission peaks at 4.01 eV. That relaxation includes its change of +0.27 eV from the first supercell to the larger one in r²SCAN. Of the first supercell's 0.69 eV, 0.22 eV is the correction for the cell's size, mostly for the ions' polarisation beyond it. The motion and its forces are only those within the cell. By the forces that set off that motion, the phonons' mean energy is 79 meV, and so the Huang–Rhys factor is 12. That makes the band 0.65 eV wide at half its height in the cold, and 0.68 eV at 300 K. The two states' parabolas cross 4.2 eV up, which is the classical barrier to capture without light. Any error in HSE06's gap passes into these energies. Stiff modes rule the phonons' mean energy, so the Huang–Rhys factor is a lower bound. The hole is taken from its band's edge, though by this method it first traps itself in this crystal, by 0.40 eV, which would lower the zero-phonon line by as much. In our tests of an earlier version of this method in GaN, emission peaks were 0.15 to 0.9 eV too low, or 4 to 26% of its gap.", "N₂ is taken as no richer than at 1000 K and 1 bar, and all else is at 0 K. With the Fermi level less than 4.80 eV above the valence-band top its energy is below zero, so it would form until it had pushed the Fermi level back. No growth is in equilibrium with so unstable a crystal. ", "HSE06 often makes so wide a gap too narrow, by a few tenths of an eV or, in the widest, by over 2 eV, so levels may lie further from one edge or both than is given, and one just inside the true gap may be missed. The edges' error also passes into the formation energies of charged states, and of those with a shallow or localised carrier.", "The chemical potentials rest on energies at 0 K in r²SCAN, by our DFT code, of the elements, the host and any competing phases, each relaxed within its symmetry and searched for lower magnetic states in small cells. Those phases were picked from lists of known and predicted crystals by earlier calculations and learned potentials' estimates, so one may have been missed. Unmeasured cells that seem to be only the host with a little of the guest weren't counted."], "on HSE06": ["Our DFT code then relaxed the perfect cell and three of the defect's structures in HSE06, on the same lattice. The perfect cell's atoms moved by up to 0.01 Å, which gained 0.01 eV, and the defect's structures were given the same moves beforehand. The valence-band top and the gap of 5.35 eV are HSE06's by our DFT code for the crystal's own cell, whose atoms were relaxed likewise, but on a k-mesh and with its symmetry kept. That hardly changed the gap.", "At each structure's end our DFT code searched for a lower electronic state, with the net spin free. The atoms were held in that search, so it can miss a state that is lower only once they have moved. For the states that count it found none more than 0.03 eV lower.", "With r²SCAN, VASP also relaxed the states that are stable or nearly so in a larger supercell, of 128 atoms whose images lie 11.9 Å apart, and corrected them likewise. That changed their energies by +0.01 eV at +1 and +0.01 eV at 0. HSE06 wasn't run in that cell, and its energies at those charges are given the same changes. Any other charge takes the change of the nearest one that was repeated without a trapped carrier. Where its own electron is spread and not trapped, that state takes the change of the one without it.", "As the Fermi level rises through the gap, the defect's charge goes from +1 to 0. (+1/0) isn't settled: at a charge of 0, the study in r²SCAN, with self-interaction taken out, traps its electron, and the hybrid binds it less than that study does, and by under 0.6 eV if at all, starting from a structure from that study. It isn't known whether the defect can turn negative.", "Counting from the valence-band top, the study from r²SCAN's energies, in the same gap, has (+1/0) at 4.97 eV. That study's energy at a charge of 0 isn't plain r²SCAN's, whose self-interaction tends to spread a carrier. The trapped electron's energy is taken from its orbital, as calculated in the same structure without that carrier.", "At a charge of +1, it has 4 N at 1.77 Å, where Sc had 4 N at 2.02 to 2.06 Å.", "At a charge of −1 it can rearrange, but the best such structure that was found misses being stable by 0.49 eV where it comes nearest: it has 4 N at 1.80 to 2.19 Å, where Sc had 4 N at 2.02 to 2.06 Å, and lies 0.5 Å off the site.", "The defect's own relaxation in HSE06 gained 0.01 eV at +1 and 0.01 eV at −1. With self-interaction taken out, the study in r²SCAN traps an electron 0.37 eV from the conduction-band bottom, at a charge of 0. Methods can differ by half an eV or more on such a carrier, even on one structure.", "These further numbers aren't settled. A state at a charge of 0 isn't counted, since a carrier is bound less than in r²SCAN with its self-interaction taken out. If it is counted, then by HSE06's own states, at +1, 0 and −1, (+1/0) lies 0.09 eV below the conduction-band bottom.", "No starting structure put a second electron into the first one's distortion, so a state with two may lie lower than any here, which would deepen its level or add one.", "HSE06 often makes so wide a gap too narrow, by a few tenths of an eV or, in the widest, by over 2 eV, so levels may lie further from one edge or both than is given, and one just inside the true gap may be missed."], "on DD-RSH-CAM": ["Our DFT code then relaxed the perfect cell and three of the defect's structures in DD-RSH-CAM, on the same lattice. The perfect cell's atoms moved by up to 0.01 Å, which gained 0.01 eV, and the defect's structures were given the same moves beforehand. The valence-band top and the gap of 6.00 eV are DD-RSH-CAM's by our DFT code for the crystal's own cell, whose atoms were relaxed likewise, but on a k-mesh and with its symmetry kept. That hardly changed the gap. DD-RSH-CAM's share of exact exchange falls from 100% at short range to 22% at long range, which is the inverse of the crystal's electronic permittivity, and is half way between at 0.3 Å.", "At each structure's end our DFT code searched for a lower electronic state, with the net spin free. The atoms were held in that search, so it can miss a state that is lower only once they have moved. For the states that count it found none more than 0.03 eV lower.", "With r²SCAN, VASP also relaxed the states that are stable or nearly so in a larger supercell, of 128 atoms whose images lie 11.9 Å apart, and corrected them likewise. That changed their energies by +0.01 eV at +1 and +0.01 eV at 0. DD-RSH-CAM wasn't run in that cell, and its energies at those charges are given the same changes. Any other charge takes the change of the nearest one that was repeated without a trapped carrier. Where its own electron is spread and not trapped, that state takes the change of the one without it.", "As the Fermi level rises through the gap, the defect's charge goes from +1 to 0. (+1/0) lies 5.85 eV above the valence-band top and 0.16 eV below the conduction-band bottom. No negative state was found to be stable in the gap (but no starting structure put a second electron into the first one's distortion).", "Counting from the valence-band top, the study from r²SCAN's energies, in HSE06's gap of 5.3 eV, has (+1/0) at 4.97 eV. That puts (+1/0) 0.37 eV below HSE06's conduction-band bottom. That study's energy at a charge of 0 isn't plain r²SCAN's, whose self-interaction tends to spread a carrier. The trapped electron's energy is taken from its orbital, as calculated in the same structure without that carrier.", "At a charge of +1, it has 4 N at 1.77 Å, where Sc had 4 N at 2.02 to 2.06 Å. At a charge of 0, with one unpaired electron and 55% of the atoms' spin on one Sc and two Al, it has 4 N at 1.77 Å, where Sc had 4 N at 2.02 to 2.06 Å.", "At a charge of −1 it can rearrange, but the best such structure that was found misses being stable by 0.43 eV where it comes nearest: it has 4 N at 1.80 to 2.20 Å, where Sc had 4 N at 2.02 to 2.06 Å, and lies 0.5 Å off the site.", "The defect's own relaxation in DD-RSH-CAM gained 0.01 eV at +1, 0.34 eV at 0 and 0.02 eV at −1. With self-interaction taken out, the study in r²SCAN traps an electron 0.37 eV from the conduction-band bottom, at a charge of 0. Methods can differ by half an eV or more on such a carrier, even on one structure.", "At a charge of 0 the defect can capture a hole from the valence-band top, which frees 5.85 eV. The atoms then move, by 1.7 amu^½ Å in mass-weighted distance, and give 1.05 eV to phonons, so the emission peaks at 4.79 eV. Of that relaxation, 0.11 eV is the correction for the cell's size, mostly for the ions' polarisation beyond it. The motion and its forces are only those within the cell. By the forces that set off that motion, the phonons' mean energy is 74 meV, and so the Huang–Rhys factor is 14. That makes the band 0.66 eV wide at half its height in the cold, and 0.70 eV at 300 K. The two states' parabolas cross 5.5 eV up, which is the classical barrier to capture without light. Any error in DD-RSH-CAM's gap passes into these energies. Stiff modes rule the phonons' mean energy, so the Huang–Rhys factor is a lower bound. This hybrid's light, as it's calculated here, wasn't checked against measurement."]}, "run_times": ["HSE06 single point, with a search for lower states, in our DFT code (64 atoms): 113 s on 8 vCPUs (AMD EPYC).", "HSE06 relaxation, with a search for lower states, in our DFT code, 5 runs (64 atoms): 65 to 482 s each on 8 vCPUs (AMD EPYC, Intel Xeon).", "HSE06 band edges of the host in our DFT code (16 atoms): 15 s on 16 vCPUs (AMD EPYC).", "HSE06 relaxation of the host's own cell in our DFT code (16 atoms): 73 s on 8 vCPUs (Intel Xeon).", "HSE06 band edges of the host in our DFT code (16 atoms): 43 s on 8 vCPUs (AMD EPYC).", "DD-RSH-CAM single point, with a search for lower states, in our DFT code, 2 runs (64 atoms): 198 to 226 s each on 8 vCPUs (AMD EPYC, Intel Xeon).", "DD-RSH-CAM relaxation, with a search for lower states, in our DFT code, 5 runs (64 atoms): 95 to 2,355 s each on 8 vCPUs (AMD EPYC, Intel Xeon).", "DD-RSH-CAM band edges of the host in our DFT code (16 atoms): 23 s on 16 vCPUs (AMD EPYC).", "DD-RSH-CAM relaxation of the host's own cell in our DFT code (16 atoms): 127 s on 8 vCPUs (Intel Xeon).", "DD-RSH-CAM band edges of the host in our DFT code (16 atoms): 192 s on 8 vCPUs (Intel Xeon).", "HSE06 single point of a reference in our DFT code, 2 runs (2 atoms): 13 to 32 s each on 8 vCPUs (AMD EPYC).", "r²SCAN single point, with a search for lower states, in our DFT code, 3 runs (64 atoms): 20 to 48 s each on 8 vCPUs (AMD EPYC, Intel Xeon).", "r²SCAN single point of a reference in our DFT code, 2 runs (2 atoms): 3 to 8 s each on 8 vCPUs (AMD EPYC)."]}